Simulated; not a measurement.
{"formula": "K2CuNbS4", "space_group": "Fddd", "property": "relaxed structure and formation energy", "method": {"name": "r²SCAN+rVV10", "program": "dft"}, "notes": ["A learned potential took the relaxation's first steps, and DFT finished it. No distortion of lower symmetry was looked for, except any that an order of spins or orbitals brings, so the crystal may be unstable against one.", "The hull is built from a list of measured and predicted phases of these elements, in the same method. Most of those were relaxed by a learned potential and then loosely by DFT, which in a few left the potential's cell as it was.", "In our tests the cohesive energies of 22 transition metals missed by 0.4 eV per atom on average, and a compound carries its elements' errors in proportion.", "A crystal with this formula and space group has been made, but this one began from another, predicted structure, and needn't have the same arrangement of atoms.", "The formation energy is relative to bcc K, fcc Cu, bcc Nb and orthorhombic S₈.", "r²SCAN+rVV10 puts Cu's and Ag's filled d levels too high, so such a compound's gap is typically 0.6 to 1.1 eV too narrow, and can close."], "structure": {"origin_choice": 2, "cell": {"a": 5.49, "b": 13.035, "c": 22.841}, "sites": [["K", "16g", 0.125, 0.125, 0.3029], ["Cu", "8a", 0.125, 0.125, 0.125], ["Nb", "8b", 0.125, 0.125, 0.625], ["S", "32h", 0.1237, 0.273, 0.8192]], "relaxed_in": "r²SCAN+rVV10", "before_relaxation": {"source": "a calculated one from the Alexandria database", "space_group": "Fddd", "origin_choice": 2, "cell": {"a": 5.552, "b": 13.432, "c": 23.51}, "sites": [["K", "16g", 0.125, 0.125, 0.3028], ["Cu", "8a", 0.125, 0.125, 0.125], ["Nb", "8b", 0.125, 0.125, 0.625], ["S", "32h", 0.1222, 0.2754, 0.8202]]}}, "values": {"formation_energy_eV_per_atom": -1.219, "energy_above_hull_meV_per_atom": 7, "cohesive_energy_eV_per_atom": 4.35, "band_gap_eV": 1.69, "gap_is_direct": false, "least_direct_gap_eV": 2.06, "density_g_per_cm3": 2.95, "volume_Å3_per_atom": 25.54, "magnetic_order": "none", "dimensions_of_bonding": 3, "is_polar": false, "nearest_neighbours_Å": {"Nb–S": 2.29, "Cu–S": 2.3, "K–S": 3.37}, "neighbours": {"K": "8 S (2 at 3.37, 4 at 3.38 and 2 at 3.50 Å)", "Cu": "4 S at 2.30 Å and 2 Nb at 2.74 Å [CuS₄ tetrahedron, angles 106 to 113°]", "Nb": "4 S at 2.29 Å and 2 Cu at 2.74 Å [NbS₄ tetrahedron]", "S": "1 Nb at 2.29 Å, 1 Cu at 2.30 Å (Nb–S–Cu 73°) and 4 K (1 at 3.37, 2 at 3.38 and 1 at 3.50 Å)"}, "shortest_distances_of_other_pairs_Å": {"K–Cu": 3.9, "K–Nb": 3.9}, "lowest_mixture_of_other_formulas": [{"formula": "K3Cu3Nb2S8", "space_group": "C2/c", "share_of_atoms": 0.667, "formation_energy_eV_per_atom": -1.104, "structure_is_from": "the Materials Project"}, {"formula": "K3NbS4", "space_group": "Pnma", "share_of_atoms": 0.333, "formation_energy_eV_per_atom": -1.453, "structure_is_from": "the Materials Project"}], "energy_above_that_mixture_meV_per_atom": 1}, "measured": ["Measured: volume 26.50 Å³/atom (diffraction)."], "notes_on_the_results": {"notes": ["Through its 4 S, Cu shares edges with 2 Nb. Through its 4 S, Nb shares edges with 2 Cu. That count leaves out K.", "The crystal lies 7 meV per atom above another structure of this formula, a measured one (COD 8103944) in space group Fddd too but with its atoms arranged differently. That structure has a formation energy of −1.226 eV per atom and 25.5 Å³ per atom, and is listed with 16 atoms in its primitive cell. On its own mesh of k-points, that structure's gap is 2.2 eV in r²SCAN+rVV10.", "No moments survive from a start with parallel spins.", "The band gap is indirect, from a point near k = (0.58, 0, 0) to Γ. The least direct gap lies at a point near k = (0.58, 0, 0). Here k is in the reciprocal axes of the conventional cell."], "on_the_method": {"known_error": "On compounds with a large volume per atom in our tests, it missed measured formation enthalpies by 0.06 eV per atom and volumes by 1.7% on average. Its competing phases and elements may have used any of our builds. Put on one zero, their energies agreed within 0.13 meV per atom in nine of ten, but about one magnetic run in fifty ended in another state."}}, "run_times": {"relaxation_and_ground_state": ["The learned potential PET-MAD, first guess at the structure, which DFT may not use (16 atoms): 13 s on 4 vCPUs (AMD EPYC).", "r²SCAN+rVV10 single point (16 atoms, 20 k-points, spin-polarised): 26 s on 4 vCPUs (Intel Xeon).", "r²SCAN+rVV10 single point (16 atoms, 160 k-points): 10 s on 16 vCPUs (Intel Xeon).", "r²SCAN+rVV10 relaxation (16 atoms, 20 k-points, 5 steps): 5 s on 16 vCPUs (AMD EPYC).", "r²SCAN+rVV10 single point with band energies (16 atoms, 20 k-points, bands at 42 k-points): 24 s on 16 vCPUs (Intel Xeon).", "r²SCAN+rVV10 single point with band energies (16 atoms, 20 k-points, bands at 13 k-points): 18 s on 4 vCPUs (Intel Xeon).", "Together these used 14 vCPU-minutes."]}}